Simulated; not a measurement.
{"subject": "A step of wet etching: the Si–N bond of Si(OH)₃–NH₂, attacked in water by HF₂⁻, with no further water molecules", "context": "The cluster is a free molecule that stands for one site of silicon nitride, with no lattice to hold it. The etchant is met in buffered and dilute HF. Clusters and etchants are crossed systematically, so this needn't be a workable etch, and one step's rate isn't a film's etch rate.", "cluster_smiles": "O[Si:1](O)(O)[NH2:2]", "etchant_smiles": "[F-:3].F", "numbered_atoms": "1 is the centre, 2 leaves it, and 3 or an atom like it attacks. Protons on N, O, S and halogens are free to move, so the names are of the starting forms.", "total_charge": -1, "method": {"search": "A learned potential (OrbMol-v2), with a correction for the solvent that we fitted to DFT, searched at random for the complexes, intermediates and saddles, with protons passing directly or by way of the other molecules. It kept only paths on which the named etchant breaks the named bond, though a water may bind the centre too, and which leave the cluster's other bonds whole. So an attack by another of the molecules, on another bond or on a capping group may be faster. Most of that search ran on a quicker network that we taught to copy the potential, which then refined the lowest. All structures are closed shells, so no path by way of radicals, or of the solid's own electrons and holes, was searched.", "structures_and_vibrations": "B3LYP-D4 in PySCF, in a C-PCM continuum of water with SMD's radii (but at least 2 Å for metals), then converged the lowest candidates, followed each saddle downhill to both its ends by relaxations in short steps, and gave the vibrations, by differences of its forces. Its basis is def2-SVP on H to F, and def2-TZVP on heavier atoms without the main groups' f functions, with diffuse functions on N, chalcogens and halogens. Every structure, vibration and energy here is from DFT or beyond. ", "energies": "Final energies are single points by PySCF, in the def2-TZVPD basis with density fitting, in SMD's continuum of water at 25 °C, with SMD18's radii for Br and I and at least 2 Å for each metal. Elements past Kr have def2's scalar-relativistic core potentials, and there is no other relativity, no spin–orbit coupling and no counterpoise correction. The second continuum is C-PCM, with 1.2 times the van der Waals radii (1.32 Å for H, and at least 2.4 Å for metals) and no surface tensions. The values in a vacuum are on the same structures. There most ions with two or more negative charges don't bind their last electrons, which only the basis holds in. CCSD(T) is a composite estimate of its basis limit in a vacuum, with ωB97M-V's solvation energy added: Hartree–Fock in quadruple zeta, MP2's correlation extrapolated from triple and quadruple zeta (both by PySCF), and Psi4's DLPNO-CCSD(T) less its local MP2 in triple zeta, with its normal cut-offs, but for a tight one on pairs and looser ones on triples. The bases are jun-cc-pV(n+d)Z for H, B to F and Al to Cl, cc-pwCVnZ for the d block, and aug-cc-pwCVnZ less its highest diffuse shell for the heavier p block, with core potentials from Cu on. The d block's outer cores and the heavier p block's d shells are correlated, and other cores are frozen. On 14 small reactions of ours, the local approximation was 0.014 eV (0.6% of their mean size) from canonical CCSD(T) on average, and at most 0.04 eV (3%), and bound every complex a little too weakly.", "charges_and_bond_orders": "Charges, Wiberg's bond orders (both in intrinsic atomic orbitals) and frontier levels are ωB97M-V's in SMD. Atoms are numbered by their lines in that point's own structure, and angles are in degrees.", "free_energies": "A free energy adds to each method's energy the zero-point and thermal terms of a rigid rotor and harmonic oscillator, with Grimme's free-rotor entropy for soft modes, at 1 mol/L. Each state is the lowest arrangement that was found for it, with no symmetry number or entropy of conformers, so values are for one bond. Changes of conformer and of hydrogen bonds, the moves of protons away from an intermediate's centre or within the reactants' and products' complexes, and a metal's uptake of water are all taken to be fast.", "barriers_and_rates": "The barrier is the largest rise in free energy along the path, from the separate reactants, their complex, or any intermediate that is reached before that rise's top. B3LYP-D4, with estimated thermal terms, judges which minima off the path are so reached. But where such a minimum seemed deep enough to raise the barrier, and its way in lay within about 30 kJ/mol of that top, ωB97M-V at 25 °C settles it for all methods. Every method's barrier is along the path that is lowest by ωB97M-V, which needn't be its own lowest. Rates are Eyring's, with no tunnelling or recrossing. The continuum is that of pure water at 25 °C at every temperature, which is a rough stand-in for a hot or concentrated bath, and its own entropy is counted in the energy. Bringing molecules together costs a gas's entropy here, so a barrier from the separate reactants probably grows too fast with temperature, by roughly 15 kJ/mol in 100 K, and these rates give no reliable activation energy."}, "known_errors": "These calculations missed their check against measurements, in every method. On 31 measured rates of molecules in water, ωB97M-V's barriers are 13 kJ/mol (17%) off on average, which is over a hundredfold in rate. It orders 49 of 53 clearly different pairs of molecules' rates rightly, but its differences are about as far off as the measured ones are large. Against 19 etch rates of Si, Ge and their compounds, each taken as one site's barrier, it's 27 kJ/mol (30%) off, and orders only 16 of 21 clear pairs rightly, so it doesn't predict selectivities. Its 22 activation energies are 30 kJ/mol (51%) too low on average. No molecule tested an oxidation, fluoride's attack on Si, or any bond of Si or Ge but Si–O, and nothing tested HfO₂, ZrO₂, a low-k film or any III–V compound but AlN. For Si–N bonds, ωB97M-V's barriers are 38 kJ/mol (40%) too low on average against six etch rates of silicon nitride, and they wrongly make it faster than silica in dilute HF. The continuum alone hydrates a small ion too weakly, so with few waters the separate reactants lie too high, by tens of kJ/mol where there are none, and the levels above them are too low. The barrier can still be much higher, with so little water to carry a proton or hydrate the group that leaves. In our own tests, three new searches in place of the one, with an earlier and less thorough way of following them up, moved 102 barriers by 4 kJ/mol (6%) on average, 13 of them by over 10, and by at most 26. Converging and vibrating the structures again in a triple-zeta basis on every atom moved 21 smaller cases' barriers by 1.2 kJ/mol (1.4%) on average, and by at most 4. The forces leave out the grid's response. Adding it, on a finer grid, moved 34 structures' free energies by 0.3 kJ/mol on average (0.4% of a typical barrier), and by at most 3.", "separate_reactants": {"about": "The zero of every level is the cluster alone at 1 mol/L, and the etchant together with its waters at 1 mol/L, each in the continuum.", "cluster": {"centre": "Si2", "centre's_charge": 1.91, "centre's_neighbours": [{"atoms": "Si2–N1", "group": "NH₂, which leaves", "length_ang": 1.694, "bond_order": 0.83, "charge": -1.07, "hydrogen_bonds_accepted": 0}, {"atoms": "Si2–O3", "group": "OH", "length_ang": 1.649, "bond_order": 0.73, "charge": -0.92, "hydrogen_bonds_accepted": 0, "angle_from_the_leaving_atom": 118}, {"atoms": "Si2–O4", "group": "OH", "length_ang": 1.646, "bond_order": 0.74, "charge": -0.92, "hydrogen_bonds_accepted": 0, "angle_from_the_leaving_atom": 104}, {"atoms": "Si2–O5", "group": "OH", "length_ang": 1.644, "bond_order": 0.73, "charge": -0.92, "hydrogen_bonds_accepted": 0, "angle_from_the_leaving_atom": 111}], "highest_filled_eV": -10.012, "lowest_empty_eV": 0.642}, "etchant_with_its_waters": {"molecules": "HF₂⁻", "highest_filled_eV": -11.583}}, "mechanism": "associative: the centre takes a new group, and the bond breaks afterwards", "lowest_path_found": [{"point": "the reactants' complex", "molecules": "SiH₅NO₃ + HF₂⁻", "free_energy_at_25_C_kJ_per_mol": {"ωB97M-V": -3.1, "PBE0-D3(BJ)": -3.9, "r²SCAN-D4": -9.8, "LC-ωPBE-D3(BJ)": 2.7, "CCSD(T)": -3.2, "ωB97M-V in C-PCM": -2.2}, "energy_without_thermal_terms_by_ωB97M-V_kJ_per_mol": -45.8, "centre": "Si2", "centre's_charge": 1.9, "centre's_neighbours": [{"atoms": "Si2–N5", "group": "NH₂, which leaves", "length_ang": 1.7, "bond_order": 0.81, "charge": -1.07, "hydrogen_bonds_accepted": 0}, {"atoms": "Si2–O1", "group": "OH", "length_ang": 1.642, "bond_order": 0.74, "charge": -0.95, "hydrogen_bonds_accepted": 0, "angle_from_the_leaving_atom": 110}, {"atoms": "Si2–O3", "group": "OH", "length_ang": 1.649, "bond_order": 0.72, "charge": -0.93, "hydrogen_bonds_accepted": 0, "angle_from_the_leaving_atom": 111}, {"atoms": "Si2–O4", "group": "OH", "length_ang": 1.641, "bond_order": 0.75, "charge": -0.95, "hydrogen_bonds_accepted": 0, "angle_from_the_leaving_atom": 110}]}, {"point": "saddle 1", "what": "Between the two ends of its descents, Si2–F6 forms.", "unstable_mode_per_cm": "169i", "that_mode_mostly_changes": ["Si2–F6"], "free_energy_at_25_C_kJ_per_mol": {"ωB97M-V": 34.6, "PBE0-D3(BJ)": 42.6, "r²SCAN-D4": 34.2, "LC-ωPBE-D3(BJ)": 44.6, "CCSD(T)": 35.1, "ωB97M-V in C-PCM": 39.0}, "energy_without_thermal_terms_by_ωB97M-V_kJ_per_mol": -10.0, "centre": "Si2", "centre's_charge": 1.87, "centre's_neighbours": [{"atoms": "Si2–N5", "group": "NH₂, which leaves", "length_ang": 1.709, "bond_order": 0.81, "charge": -1.06, "hydrogen_bonds_accepted": 0}, {"atoms": "Si2–O1", "group": "OH", "length_ang": 1.667, "bond_order": 0.69, "charge": -0.93, "hydrogen_bonds_accepted": 0, "angle_from_the_leaving_atom": 120}, {"atoms": "Si2–O3", "group": "OH", "length_ang": 1.688, "bond_order": 0.66, "charge": -0.95, "hydrogen_bonds_accepted": 0, "angle_from_the_leaving_atom": 102}, {"atoms": "Si2–O4", "group": "OH", "length_ang": 1.664, "bond_order": 0.71, "charge": -0.93, "hydrogen_bonds_accepted": 0, "angle_from_the_leaving_atom": 118}, {"atoms": "Si2–F6", "group": "F", "length_ang": 2.24, "bond_order": 0.19, "charge": -0.65, "hydrogen_bonds_accepted": 1, "angle_from_the_leaving_atom": 81}]}, {"point": "intermediate 1", "what": "an adduct", "molecules": "SiH₅NO₃F⁻ + HF", "free_energy_at_25_C_kJ_per_mol": {"ωB97M-V": 11.6, "PBE0-D3(BJ)": 17.9, "r²SCAN-D4": 8.8, "LC-ωPBE-D3(BJ)": 19.5, "CCSD(T)": 8.6, "ωB97M-V in C-PCM": 13.9}, "energy_without_thermal_terms_by_ωB97M-V_kJ_per_mol": -38.4, "centre": "Si2", "centre's_charge": 1.86, "centre's_neighbours": [{"atoms": "Si2–N5", "group": "NH₂, which leaves", "length_ang": 1.719, "bond_order": 0.79, "charge": -1.06, "hydrogen_bonds_accepted": 0}, {"atoms": "Si2–O1", "group": "OH", "length_ang": 1.802, "bond_order": 0.48, "charge": -0.84, "hydrogen_bonds_accepted": 1, "angle_from_the_leaving_atom": 90}, {"atoms": "Si2–O3", "group": "OH", "length_ang": 1.693, "bond_order": 0.67, "charge": -0.94, "hydrogen_bonds_accepted": 0, "angle_from_the_leaving_atom": 123}, {"atoms": "Si2–O4", "group": "OH", "length_ang": 1.694, "bond_order": 0.67, "charge": -0.94, "hydrogen_bonds_accepted": 0, "angle_from_the_leaving_atom": 122}, {"atoms": "Si2–F6", "group": "F", "length_ang": 1.751, "bond_order": 0.46, "charge": -0.67, "hydrogen_bonds_accepted": 0, "angle_from_the_leaving_atom": 90}]}, {"point": "saddle 2", "what": "Between the two ends of its descents, H13 moves from F7 to N5.", "unstable_mode_per_cm": "538i", "that_mode_mostly_changes": ["N5–H13"], "free_energy_at_25_C_kJ_per_mol": {"ωB97M-V": 45.2, "PBE0-D3(BJ)": 56.2, "r²SCAN-D4": 47.5, "LC-ωPBE-D3(BJ)": 58.3, "CCSD(T)": 41.0, "ωB97M-V in C-PCM": 50.3}, "energy_without_thermal_terms_by_ωB97M-V_kJ_per_mol": -7.3, "centre": "Si2", "centre's_charge": 1.85, "centre's_neighbours": [{"atoms": "Si2–N5", "group": "NH₂, which leaves", "length_ang": 1.743, "bond_order": 0.74, "charge": -1.05, "hydrogen_bonds_accepted": 1}, {"atoms": "Si2–O1", "group": "OH", "length_ang": 1.753, "bond_order": 0.55, "charge": -0.96, "hydrogen_bonds_accepted": 1, "angle_from_the_leaving_atom": 88}, {"atoms": "Si2–O3", "group": "OH", "length_ang": 1.694, "bond_order": 0.67, "charge": -0.94, "hydrogen_bonds_accepted": 0, "angle_from_the_leaving_atom": 123}, {"atoms": "Si2–O4", "group": "OH", "length_ang": 1.699, "bond_order": 0.67, "charge": -0.94, "hydrogen_bonds_accepted": 0, "angle_from_the_leaving_atom": 121}, {"atoms": "Si2–F6", "group": "F", "length_ang": 1.773, "bond_order": 0.45, "charge": -0.68, "hydrogen_bonds_accepted": 0, "angle_from_the_leaving_atom": 89}], "other_changing_bonds": [{"atoms": "N5–H13", "length_ang": 2.127, "bond_order": 0.05}, {"atoms": "F7–H13", "length_ang": 0.952, "bond_order": 0.69}]}, {"point": "intermediate 2", "what": "an adduct", "molecules": "SiH₆NO₃F + F⁻", "free_energy_at_25_C_kJ_per_mol": {"ωB97M-V": -17.5, "PBE0-D3(BJ)": -11.4, "r²SCAN-D4": -21.3, "LC-ωPBE-D3(BJ)": -12.2, "CCSD(T)": -17.4, "ωB97M-V in C-PCM": -10.3}, "energy_without_thermal_terms_by_ωB97M-V_kJ_per_mol": -79.8, "centre": "Si2", "centre's_charge": 1.9, "centre's_neighbours": [{"atoms": "Si2–N5", "group": "NH₃, which leaves", "length_ang": 1.975, "bond_order": 0.4, "charge": -0.77, "hydrogen_bonds_accepted": 0}, {"atoms": "Si2–O1", "group": "OH", "length_ang": 1.68, "bond_order": 0.69, "charge": -0.94, "hydrogen_bonds_accepted": 0, "angle_from_the_leaving_atom": 85}, {"atoms": "Si2–O3", "group": "OH", "length_ang": 1.639, "bond_order": 0.78, "charge": -0.99, "hydrogen_bonds_accepted": 0, "angle_from_the_leaving_atom": 88}, {"atoms": "Si2–O4", "group": "OH", "length_ang": 1.68, "bond_order": 0.69, "charge": -0.94, "hydrogen_bonds_accepted": 0, "angle_from_the_leaving_atom": 86}, {"atoms": "Si2–F7", "group": "F", "length_ang": 1.719, "bond_order": 0.5, "charge": -0.65, "hydrogen_bonds_accepted": 0, "angle_from_the_leaving_atom": 176}]}, {"point": "saddle 3", "what": "Between the two ends of its descents, Si2–N5 breaks.", "unstable_mode_per_cm": "116i", "that_mode_mostly_changes": ["Si2–N5"], "free_energy_at_25_C_kJ_per_mol": {"ωB97M-V": -6.6, "PBE0-D3(BJ)": -0.2, "r²SCAN-D4": -11.3, "LC-ωPBE-D3(BJ)": 3.1, "CCSD(T)": -7.2, "ωB97M-V in C-PCM": -2.1}, "energy_without_thermal_terms_by_ωB97M-V_kJ_per_mol": -56.8, "centre": "Si2", "centre's_charge": 1.93, "centre's_neighbours": [{"atoms": "Si2–N5", "group": "NH₃, which leaves", "length_ang": 2.484, "bond_order": 0.19, "charge": -0.82, "hydrogen_bonds_accepted": 0}, {"atoms": "Si2–O1", "group": "OH", "length_ang": 1.655, "bond_order": 0.72, "charge": -0.92, "hydrogen_bonds_accepted": 0, "angle_from_the_leaving_atom": 83}, {"atoms": "Si2–O3", "group": "OH", "length_ang": 1.655, "bond_order": 0.72, "charge": -0.92, "hydrogen_bonds_accepted": 0, "angle_from_the_leaving_atom": 83}, {"atoms": "Si2–O4", "group": "OH", "length_ang": 1.612, "bond_order": 0.83, "charge": -1.0, "hydrogen_bonds_accepted": 0, "angle_from_the_leaving_atom": 81}, {"atoms": "Si2–F6", "group": "F", "length_ang": 1.652, "bond_order": 0.55, "charge": -0.63, "hydrogen_bonds_accepted": 0, "angle_from_the_leaving_atom": 177}]}, {"point": "the products' complex", "molecules": "SiH₂O₃F⁻ + NH₄⁺ + F⁻", "free_energy_at_25_C_kJ_per_mol": {"ωB97M-V": -35.3, "PBE0-D3(BJ)": -37.5, "r²SCAN-D4": -48.7, "LC-ωPBE-D3(BJ)": -28.6, "CCSD(T)": -37.9, "ωB97M-V in C-PCM": -24.3}, "energy_without_thermal_terms_by_ωB97M-V_kJ_per_mol": -89.9, "centre": "Si2", "centre's_charge": 1.91, "centre's_neighbours": [{"atoms": "Si2–N5", "group": "NH₄, which leaves", "length_ang": 3.622, "bond_order": 0, "charge": -0.65, "hydrogen_bonds_accepted": 0}, {"atoms": "Si2–O1", "group": "OH", "length_ang": 1.632, "bond_order": 0.76, "charge": -0.99, "hydrogen_bonds_accepted": 0}, {"atoms": "Si2–O3", "group": "O", "length_ang": 1.575, "bond_order": 1.03, "charge": -1.16, "hydrogen_bonds_accepted": 1}, {"atoms": "Si2–O4", "group": "OH", "length_ang": 1.661, "bond_order": 0.69, "charge": -0.94, "hydrogen_bonds_accepted": 0}, {"atoms": "Si2–F7", "group": "F", "length_ang": 1.648, "bond_order": 0.56, "charge": -0.62, "hydrogen_bonds_accepted": 0}]}], "barrier": {"at_25_C_kJ_per_mol": {"ωB97M-V": 48.3, "PBE0-D3(BJ)": 60.2, "r²SCAN-D4": 57.3, "LC-ωPBE-D3(BJ)": 58.3, "CCSD(T)": 44.2, "ωB97M-V in C-PCM": 52.5}, "range_over_the_methods_kJ_per_mol": 16.0, "that_range_as_percent_of_ωB97M-V's_barrier": 33, "by_ωB97M-V_it_runs": "from the reactants' complex to saddle 2", "its_parts_by_ωB97M-V_kJ_per_mol": {"energy_in_a_vacuum": 37.5, "the_continuum": 1.0, "zero_point_energy": 6.3, "thermal_enthalpy": -1.4, "minus_T_times_entropy": 5.0}, "the_same_rise_by_the_structures'_B3LYP-D4_kJ_per_mol": 73.2}, "rates": [{"celsius": 25, "barrier_by_ωB97M-V_kJ_per_mol": 48.3, "log10_of_the_rate_per_second_with_1_mol_per_L_of_etchant": {"ωB97M-V": 4.3, "PBE0-D3(BJ)": 2.3, "r²SCAN-D4": 2.8, "LC-ωPBE-D3(BJ)": 2.6, "CCSD(T)": 5.0, "ωB97M-V in C-PCM": 3.6}, "log10_of_the_dilute_rate_constant_from_the_separate_reactants_by_ωB97M-V_L_per_mol_s": 4.9}, {"celsius": 80, "barrier_by_ωB97M-V_kJ_per_mol": 52.8, "log10_of_the_rate_per_second_with_1_mol_per_L_of_etchant": {"ωB97M-V": 5.1, "PBE0-D3(BJ)": 3.4, "r²SCAN-D4": 4.3, "LC-ωPBE-D3(BJ)": 3.1, "CCSD(T)": 5.7, "ωB97M-V in C-PCM": 4.3}}], "another_path": {"mechanism": "associative: the centre takes a new group, and the bond breaks afterwards", "points": ["the reactants' complex", {"point": "saddle 4", "what": "Between the two ends of its descents, Si2–F6 forms and H13 moves from F7 to O3.", "unstable_mode_per_cm": "140i", "that_mode_mostly_changes": ["Si2–F6"], "free_energy_at_25_C_kJ_per_mol": {"ωB97M-V": 52.5, "PBE0-D3(BJ)": 53.4, "r²SCAN-D4": 43.4, "LC-ωPBE-D3(BJ)": 55.6, "CCSD(T)": 59.0, "ωB97M-V in C-PCM": 59.2}, "energy_without_thermal_terms_by_ωB97M-V_kJ_per_mol": 5.9, "centre": "Si2", "centre's_charge": 1.89, "centre's_neighbours": [{"atoms": "Si2–N5", "group": "NH₃, which leaves", "length_ang": 1.863, "bond_order": 0.49, "charge": -0.79, "hydrogen_bonds_accepted": 0}, {"atoms": "Si2–O1", "group": "OH", "length_ang": 1.644, "bond_order": 0.74, "charge": -0.94, "hydrogen_bonds_accepted": 0, "angle_from_the_leaving_atom": 98}, {"atoms": "Si2–O3", "group": "OH", "length_ang": 1.583, "bond_order": 0.94, "charge": -1.03, "hydrogen_bonds_accepted": 0, "angle_from_the_leaving_atom": 104}, {"atoms": "Si2–O4", "group": "OH", "length_ang": 1.643, "bond_order": 0.74, "charge": -0.94, "hydrogen_bonds_accepted": 0, "angle_from_the_leaving_atom": 98}, {"atoms": "Si2–F6", "group": "F", "length_ang": 2.532, "bond_order": 0.12, "charge": -0.82, "hydrogen_bonds_accepted": 0, "angle_from_the_leaving_atom": 161}], "other_changing_bonds": [{"atoms": "O3–H13", "length_ang": 1.192, "bond_order": 0.44}, {"atoms": "F7–H13", "length_ang": 1.151, "bond_order": 0.39}]}, "intermediate 2", "saddle 3", "the products' complex"], "barrier_at_25_C_kJ_per_mol": {"ωB97M-V": 55.6, "PBE0-D3(BJ)": 57.4, "r²SCAN-D4": 53.2, "LC-ωPBE-D3(BJ)": 55.6, "CCSD(T)": 62.3, "ωB97M-V in C-PCM": 61.5}}, "net_reaction": {"about": "That bond's reaction with the neutral reagent, between separate molecules in the continuum with no explicit water, each at 1 mol/L but for water, which is pure. Against eight measured equilibria, ωB97M-V's net reactions are 28 kJ/mol (109%) too favourable for the four in which HF replaces a borate's OH, and 6 (47%) off on average for the rest. Against the NBS tables (Wagman et al., J. Phys. Chem. Ref. Data 11, Suppl. 2, 1982), ωB97M-V in SMD hydrates a lone HF 14 kJ/mol (43%) too weakly, and a water 4 kJ/mol (16%) too strongly, which by itself makes the side with HF too high.", "smiles": "F + N[Si](O)(O)O >> N + O[Si](O)(O)F", "free_energy_at_25_C_kJ_per_mol": {"ωB97M-V": -78.5, "PBE0-D3(BJ)": -75.1, "r²SCAN-D4": -83.5, "LC-ωPBE-D3(BJ)": -74.2, "CCSD(T)": -80.0, "ωB97M-V in C-PCM": -81.8}, "energy_without_thermal_terms_by_ωB97M-V_kJ_per_mol": -76.3}, "other_saddles_or_held_points": {"about": "These are the structures' own B3LYP-D4 energies, with no thermal terms, above the reactants' complex. None is on the paths above.", "list": [{"between": ["the products' complex", "an adduct"], "is_a_saddle": true, "energy_kJ_per_mol": 49.5, "changing_bonds_ang": ["Si–N 2.38"]}, {"between": ["the reactants' complex", "an adduct"], "is_a_saddle": true, "energy_kJ_per_mol": 51.0, "changing_bonds_ang": ["Si–F 2.23"]}, {"between": ["intermediate 2", "an adduct"], "is_a_saddle": true, "energy_kJ_per_mol": 56.2, "changing_bonds_ang": ["O–H 2.14", "F–H 0.96"]}]}, "starts_in_the_search": 10433, "series": ["Si–NH₂, with NH₂ or OH on the centre, in which what changes is the number of OH groups on the centre", "Si(OH)₃ bound to N, in which what changes is the group that leaves", "M(OH)₃–NH₂, in which what changes is the element M", "Si(OH)₃–NH₂ with each etchant"], "structures_ang": {"the separate cluster": ["N -0.417 1.092 0.897", "Si 0.075 -0.104 -0.197", "O 1.586 -0.743 -0.027", "O -1.065 -1.280 -0.042", "O 0.206 0.508 -1.717", "H -0.840 0.843 1.788", "H 0.068 1.985 0.951", "H 1.810 -1.150 0.822", "H -0.874 -2.156 -0.409", "H -0.549 1.004 -2.066"], "the reactants' complex": ["O 0.272 -1.305 0.739", "Si -0.822 -0.279 0.073", "O -2.249 -1.099 -0.032", "O -0.414 0.168 -1.453", "N -0.979 1.102 1.053", "F 2.716 -0.329 0.340", "F 2.134 0.923 -1.480", "H 1.216 -1.014 0.688", "H -2.270 -1.904 -0.572", "H 0.506 0.514 -1.566", "H -1.501 1.910 0.719", "H -1.070 1.005 2.062", "H 2.462 0.308 -0.573"], "saddle 1": ["O -1.266 -0.757 -0.617", "Si -0.075 -0.378 0.487", "O -0.004 -1.869 1.275", "O -0.591 0.578 1.747", "N 1.539 -0.188 -0.040", "F -0.268 1.607 -0.532", "F -0.901 1.820 -2.758", "H -1.613 -1.655 -0.506", "H 0.569 -1.909 2.053", "H -0.697 1.501 1.474", "H 1.802 0.549 -0.687", "H 2.130 -1.010 -0.125", "H -0.625 1.711 -1.770"], "intermediate 1": ["O -0.095 0.072 -1.362", "Si 0.419 -0.085 0.358", "O 2.031 0.012 -0.150", "O -0.212 -1.657 0.409", "N -0.523 1.297 0.756", "F 0.936 -0.221 2.026", "F -2.383 -0.122 -2.008", "H 0.439 -0.460 -1.970", "H 2.655 -0.078 0.584", "H -0.085 -2.074 1.273", "H -1.120 1.775 0.090", "H -0.681 1.589 1.714", "H -1.382 -0.047 -1.718"], "saddle 2": ["O 0.601 -0.959 1.020", "Si -0.538 -0.071 0.027", "O -1.818 -0.336 1.104", "O -0.392 -1.213 -1.223", "N 0.529 1.303 0.123", "F -1.618 0.873 -1.016", "F 2.975 -0.285 -0.456", "H 0.456 -1.914 1.022", "H -2.644 0.064 0.795", "H -0.954 -0.999 -1.980", "H 1.069 1.451 0.973", "H 0.233 2.193 -0.268", "H 2.101 -0.108 -0.122"], "intermediate 2": ["O -1.635 -0.276 0.742", "Si -0.283 -0.005 -0.218", "O 1.029 -0.977 -0.081", "O -0.177 1.441 -1.069", "N 0.407 1.027 1.319", "F 1.592 -2.859 -1.559", "F -0.981 -0.824 -1.558", "H -2.318 -0.802 0.301", "H 1.203 -1.759 -0.740", "H -0.475 1.366 -1.987", "H 0.508 0.439 2.150", "H -0.202 1.809 1.577", "H 1.331 1.421 1.122"], "saddle 3": ["O 1.473 -0.284 -1.152", "Si -0.113 0.058 -0.827", "O -0.524 1.659 -0.747", "O -0.992 -1.016 -0.006", "N 0.761 0.478 1.459", "F -0.639 -0.157 -2.379", "F -2.608 -2.477 -1.021", "H 2.087 -0.243 -0.408", "H -0.329 2.119 0.080", "H 1.484 1.188 1.610", "H 1.130 -0.402 1.828", "H -0.028 0.727 2.062", "H -1.702 -1.649 -0.499"], "the products' complex": ["O -1.263 0.923 0.853", "Si -1.514 -0.308 -0.189", "O -0.265 -1.147 -0.656", "O -2.740 -1.163 0.534", "N 2.098 -0.022 -0.206", "F 0.997 2.023 0.981", "F -2.242 0.371 -1.502", "H -0.354 1.375 0.895", "H 1.189 -0.557 -0.435", "H -3.006 -1.985 0.097", "H 2.608 0.208 -1.064", "H 1.789 0.866 0.296", "H 2.704 -0.583 0.398"], "saddle 4": ["O -1.283 -0.548 0.723", "Si 0.050 0.191 0.108", "O 1.228 -0.713 -0.441", "O 0.459 1.613 0.824", "N -0.725 0.904 -1.428", "F 0.502 -0.295 2.552", "F 1.460 -3.031 -0.188", "H -1.040 -0.747 1.657", "H -1.105 0.173 -2.044", "H 0.670 1.367 1.754", "H -1.500 1.548 -1.224", "H -0.046 1.430 -1.993", "H 1.329 -1.893 -0.301"]}, "run_times": ["search by a learned potential (OrbMol-v2) plus a model of solvation (13 atoms): 903 s on 16 vCPUs (AMD EPYC).", "convergence of saddles, with the descents to their ends, by B3LYP-D4 in C-PCM water, in PySCF, 7 runs (13 atoms): 199 to 386 s each on 4 vCPUs (AMD EPYC, Intel Xeon).", "relaxation of the lowest candidates by B3LYP-D4 in C-PCM water, in PySCF, 10 runs (2 to 13 atoms): 12 to 187 s each on 4 vCPUs (AMD EPYC, Intel Xeon).", "vibrations by B3LYP-D4 in C-PCM water, in PySCF, 13 runs (2 to 13 atoms): 6 to 415 s each on 4 vCPUs (AMD EPYC).", "def2-TZVPD single points in PySCF, in four functionals in SMD water, and in ωB97M-V also in C-PCM and a vacuum, 15 runs (2 to 13 atoms): 11 to 209 s each on 4 vCPUs (AMD EPYC, Intel Xeon).", "search by a learned potential (OrbMol-v2) plus a model of solvation, 5 runs (2 to 10 atoms): 11 to 237 s each on 4 vCPUs (AMD EPYC)."]}